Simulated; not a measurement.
{"material": "amorphous Zr₀.₆Al₀.₄O₁.₁N₀.₄₇ on 4H-SiC", "family": "amorphous insulators on GaN and silicon carbide", "design": {"channel": "4H-SiC", "host": "Zr", "guest": "Al", "share": 0.4, "nitrogen": 0.3}, "what": "one periodic stack of amorphous Zr₀.₆Al₀.₄O₁.₁N₀.₄₇ and 4H-SiC(0001), with two interfaces", "formula": "Al16Zr24C120H24N22O51Si120", "method": "Quenched from the melt with the learned potential PET-MAD, and partly relaxed in r²SCAN with the channel's inner planes held. The barriers use this stack's line-up, HSE06 edges for the channel, and dielectric-dependent PBE0 edges for the vibrating glass. The channel is two mirrored halves, whose backs are capped with hydrogen and face each other across a gap.", "check_against_measurements": {"summary": "Barriers for holes were compared with 18 photoemission values from three groups, mostly of simple oxides on GaN. A change of insulator within one group's values was 0.63 eV off, against 1.03 eV for predicting no change, but among the metal oxides alone it was hardly better than predicting no change. Barriers for electrons failed the same check (1.6 eV off, no better than no change), and oxynitrides, the interface's own dipole and the other properties are unchecked.", "properties": {"barrier for holes": {"bar": "missed, with an error in a change of 0.63 eV, where 0.5 was allowed and predicting no change gives 1.03", "least_change_taken_as_resolved": "0.65 eV"}}, "failed": {"barrier for electrons": "an error in a change of 1.63 eV, against a bar of 0.50 and 1.60 for predicting no change"}}, "known_limit": "Against 12 measured cases on GaN and SiC, ten of this method's conduction edges were within about 0.8 eV, as often high as low. MgO's was about 3 eV too low, and that of an oxide of Al and Ti 1.5 eV too high. So a change in the barrier for electrons between insulators was no better than predicting none.", "caveats": ["By our own rule, a cell is partly crystallised if its cations' strongest Bragg peak is over half a perfect crystal's. Glassy ones have 0.15 to 0.4 of it, and some lie between.", "The hybrid's gaps of these glasses can miss those of real films by about 2 eV either way. Silica's is 9.9 eV against a measured 8.9 (Afanas'ev and Stesmans, 2000), and MgO's barriers on GaN are 2.3 eV for holes and 0.1 for electrons, against a measured 1.2 and 2.8 (Supardan and colleagues, 2019)."], "quench_ps": 13.8, "partly_crystallised": false, "strongest_bragg_peak_of_the_cations": 0.431, "barriers_ev": {"electrons": -0.122, "holes": 1.062}, "r2scan_gap_at_one_k_point_ev": 2.697, "largest_force_left_ev_angstrom": 0.172, "structure_from_learned_potential": {"lattice_angstrom": [[9.228, 5.328, 0.0], [-9.228, 5.328, 0.0], [0.0, 0.0, 43.507]], "sites_fractional": [["Si", 0.9985, 0.5058, 0.6301], ["Si", 0.1648, 0.8407, 0.63], ["Si", 0.9959, 0.0019, 0.632], ["Si", 0.1611, 0.332, 0.6292], ["Si", 0.3332, 0.6698, 0.6303], ["Si", 0.3296, 0.1691, 0.6292], ["Si", 0.4989, 0.5043, 0.629], ["Si", 0.6637, 0.8324, 0.6306], ["Si", 0.5016, 0.0013, 0.6301], ["Si", 0.6659, 0.335, 0.6299], ["Si", 0.8333, 0.6703, 0.6308], ["Si", 0.8308, 0.1671, 0.6296], ["C", 0.166, 0.6714, 0.6165], ["C", 0.3341, 0.0032, 0.6158], ["C", 0.162, 0.1664, 0.6152], ["C", 0.3294, 0.4998, 0.6154], ["C", 0.4994, 0.8342, 0.6152], ["C", 0.4993, 0.3361, 0.6158], ["C", 0.6666, 0.6683, 0.6157], ["C", 0.8307, 0.0008, 0.6161], ["C", 0.667, 0.1696, 0.6151], ["C", 0.8316, 0.503, 0.6159], ["C", 0.9975, 0.8368, 0.6156], ["C", 0.9968, 0.3364, 0.6162], ["Si", 0.1667, 0.6678, 0.5725], ["Si", 0.3334, 0.0003, 0.5722], ["Si", 0.1655, 0.1661, 0.572], ["Si", 0.3326, 0.4998, 0.572], ["Si", 0.5001, 0.8336, 0.5722], ["Si", 0.5, 0.3339, 0.5721], ["Si", 0.6669, 0.6673, 0.5721], ["Si", 0.8327, 0.9998, 0.5724], ["Si", 0.6668, 0.167, 0.5719], ["Si", 0.833, 0.5008, 0.5722], ["Si", 0.9994, 0.8342, 0.5723], ["Si", 0.9992, 0.3337, 0.5721], ["C", 0.1667, 0.5, 0.5577], ["C", 0.3333, 0.8333, 0.5577], ["C", 0.1667, 1.0, 0.5577], ["C", 0.3333, 0.3333, 0.5577], ["C", 0.5, 0.6667, 0.5577], ["C", 0.5, 0.1667, 0.5577], ["C", 0.6667, 0.5, 0.5577], ["C", 0.8333, 0.8333, 0.5577], ["C", 0.6667, 1.0, 0.5577], ["C", 0.8333, 0.3333, 0.5577], ["C", 0.0, 0.6667, 0.5577], ["C", 0.0, 0.1667, 0.5577], ["Si", 0.1667, 0.5, 0.5141], ["Si", 0.3333, 0.8333, 0.5141], ["Si", 0.1667, 1.0, 0.5141], ["Si", 0.3333, 0.3333, 0.5141], ["Si", 0.5, 0.6667, 0.5141], ["Si", 0.5, 0.1667, 0.5141], ["Si", 0.6667, 0.5, 0.5141], ["Si", 0.8333, 0.8333, 0.5141], ["Si", 0.6667, 1.0, 0.5141], ["Si", 0.8333, 0.3333, 0.5141], ["Si", 0.0, 0.6667, 0.5141], ["Si", 0.0, 0.1667, 0.5141], ["C", 0.1667, 0.6667, 0.4996], ["C", 0.3333, 0.0, 0.4996], ["C", 0.1667, 0.1667, 0.4996], ["C", 0.3333, 0.5, 0.4996], ["C", 0.5, 0.8333, 0.4996], ["C", 0.5, 0.3333, 0.4996], ["C", 0.6667, 0.6667, 0.4996], ["C", 0.8333, 0.0, 0.4996], ["C", 0.6667, 0.1667, 0.4996], ["C", 0.8333, 0.5, 0.4996], ["C", 0.0, 0.8333, 0.4996], ["C", 0.0, 0.3333, 0.4996], ["Si", 0.1667, 0.6667, 0.4563], ["Si", 0.3333, 0.0, 0.4563], ["Si", 0.1667, 0.1667, 0.4563], ["Si", 0.3333, 0.5, 0.4563], ["Si", 0.5, 0.8333, 0.4563], ["Si", 0.5, 0.3333, 0.4563], ["Si", 0.6667, 0.6667, 0.4563], ["Si", 0.8333, 0.0, 0.4563], ["Si", 0.6667, 0.1667, 0.4563], ["Si", 0.8333, 0.5, 0.4563], ["Si", 0.0, 0.8333, 0.4563], ["Si", 0.0, 0.3333, 0.4563], ["C", 1.0, 0.5, 0.4419], ["C", 0.1667, 0.8333, 0.4419], ["C", 0.0, 0.0, 0.4419], ["C", 0.1667, 0.3333, 0.4419], ["C", 0.3333, 0.6667, 0.4419], ["C", 0.3333, 0.1667, 0.4419], ["C", 0.5, 0.5, 0.4419], ["C", 0.6667, 0.8333, 0.4419], ["C", 0.5, 1.0, 0.4419], ["C", 0.6667, 0.3333, 0.4419], ["C", 0.8333, 0.6667, 0.4419], ["C", 0.8333, 0.1667, 0.4419], ["Si", 1.0, 0.5, 0.3984], ["Si", 0.1667, 0.8333, 0.3984], ["Si", 0.0, 0.0, 0.3984], ["Si", 0.1667, 0.3333, 0.3984], ["Si", 0.3333, 0.6667, 0.3984], ["Si", 0.3333, 0.1667, 0.3984], ["Si", 0.5, 0.5, 0.3984], ["Si", 0.6667, 0.8333, 0.3984], ["Si", 0.5, 1.0, 0.3984], ["Si", 0.6667, 0.3333, 0.3984], ["Si", 0.8333, 0.6667, 0.3984], ["Si", 0.8333, 0.1667, 0.3984], ["C", 0.1667, 0.6667, 0.3839], ["C", 0.3333, 0.0, 0.3839], ["C", 0.1667, 0.1667, 0.3839], ["C", 0.3333, 0.5, 0.3839], ["C", 0.5, 0.8333, 0.3839], ["C", 0.5, 0.3333, 0.3839], ["C", 0.6667, 0.6667, 0.3839], ["C", 0.8333, 0.0, 0.3839], ["C", 0.6667, 0.1667, 0.3839], ["C", 0.8333, 0.5, 0.3839], ["C", 0.0, 0.8333, 0.3839], ["C", 0.0, 0.3333, 0.3839], ["H", 0.1667, 0.6667, 0.3593], ["H", 0.3333, 0.0, 0.3593], ["H", 0.1667, 0.1667, 0.3593], ["H", 0.3333, 0.5, 0.3593], ["H", 0.5, 0.8333, 0.3593], ["H", 0.5, 0.3333, 0.3593], ["H", 0.6667, 0.6667, 0.3593], ["H", 0.8333, 0.0, 0.3593], ["H", 0.6667, 0.1667, 0.3593], ["H", 0.8333, 0.5, 0.3593], ["H", 0.0, 0.8333, 0.3593], ["H", 0.0, 0.3333, 0.3593], ["Si", 0.9999, 0.5014, 0.9997], ["Si", 0.1698, 0.8355, 0.0002], ["Si", 0.0104, 0.0061, 0.9992], ["Si", 0.1688, 0.3397, 0.0005], ["Si", 0.333, 0.6697, 0.998], ["Si", 0.3371, 0.1681, 0.0022], ["Si", 0.4984, 0.5043, 0.0014], ["Si", 0.6708, 0.8384, 0.9999], ["Si", 0.503, 0.0051, 0.9978], ["Si", 0.6682, 0.3372, 0.9987], ["Si", 0.8386, 0.6727, 0.0001], ["Si", 0.8371, 0.171, 0.9993], ["C", 0.168, 0.6675, 0.0138], ["C", 0.3367, 0.0011, 0.0147], ["C", 0.1712, 0.1729, 0.0148], ["C", 0.3336, 0.5059, 0.0145], ["C", 0.5014, 0.8362, 0.0128], ["C", 0.5028, 0.3376, 0.0146], ["C", 0.6697, 0.6709, 0.0141], ["C", 0.8387, 0.0033, 0.0136], ["C", 0.6685, 0.1702, 0.0134], ["C", 0.8346, 0.5034, 0.0139], ["C", 0.0036, 0.8372, 0.0145], ["C", 0.0017, 0.3367, 0.0145], ["Si", 0.1671, 0.6665, 0.0575], ["Si", 0.3342, 0.9999, 0.058], ["Si", 0.1669, 0.1676, 0.0581], ["Si", 0.3331, 0.5013, 0.058], ["Si", 0.5, 0.8338, 0.0571], ["Si", 0.5008, 0.3339, 0.058], ["Si", 0.6674, 0.6677, 0.0579], ["Si", 0.8342, 0.0005, 0.0575], ["Si", 0.6667, 0.1672, 0.0572], ["Si", 0.8334, 0.5003, 0.0576], ["Si", 0.0003, 0.8338, 0.0579], ["Si", 0.0001, 0.3338, 0.0579], ["C", 0.1667, 0.5, 0.0722], ["C", 0.3333, 0.8333, 0.0722], ["C", 0.1667, 1.0, 0.0722], ["C", 0.3333, 0.3333, 0.0722], ["C", 0.5, 0.6667, 0.0722], ["C", 0.5, 0.1667, 0.0722], ["C", 0.6667, 0.5, 0.0722], ["C", 0.8333, 0.8333, 0.0722], ["C", 0.6667, 1.0, 0.0722], ["C", 0.8333, 0.3333, 0.0722], ["C", 0.0, 0.6667, 0.0722], ["C", 0.0, 0.1667, 0.0722], ["Si", 0.1667, 0.5, 0.1157], ["Si", 0.3333, 0.8333, 0.1157], ["Si", 0.1667, 1.0, 0.1157], ["Si", 0.3333, 0.3333, 0.1157], ["Si", 0.5, 0.6667, 0.1157], ["Si", 0.5, 0.1667, 0.1157], ["Si", 0.6667, 0.5, 0.1157], ["Si", 0.8333, 0.8333, 0.1157], ["Si", 0.6667, 1.0, 0.1157], ["Si", 0.8333, 0.3333, 0.1157], ["Si", 0.0, 0.6667, 0.1157], ["Si", 0.0, 0.1667, 0.1157], ["C", 0.1667, 0.6667, 0.1302], ["C", 0.3333, 0.0, 0.1302], ["C", 0.1667, 0.1667, 0.1302], ["C", 0.3333, 0.5, 0.1302], ["C", 0.5, 0.8333, 0.1302], ["C", 0.5, 0.3333, 0.1302], ["C", 0.6667, 0.6667, 0.1302], ["C", 0.8333, 0.0, 0.1302], ["C", 0.6667, 0.1667, 0.1302], ["C", 0.8333, 0.5, 0.1302], ["C", 0.0, 0.8333, 0.1302], ["C", 0.0, 0.3333, 0.1302], ["Si", 0.1667, 0.6667, 0.1736], ["Si", 0.3333, 0.0, 0.1736], ["Si", 0.1667, 0.1667, 0.1736], ["Si", 0.3333, 0.5, 0.1736], ["Si", 0.5, 0.8333, 0.1736], ["Si", 0.5, 0.3333, 0.1736], ["Si", 0.6667, 0.6667, 0.1736], ["Si", 0.8333, 0.0, 0.1736], ["Si", 0.6667, 0.1667, 0.1736], ["Si", 0.8333, 0.5, 0.1736], ["Si", 0.0, 0.8333, 0.1736], ["Si", 0.0, 0.3333, 0.1736], ["C", 1.0, 0.5, 0.188], ["C", 0.1667, 0.8333, 0.188], ["C", 0.0, 0.0, 0.188], ["C", 0.1667, 0.3333, 0.188], ["C", 0.3333, 0.6667, 0.188], ["C", 0.3333, 0.1667, 0.188], ["C", 0.5, 0.5, 0.188], ["C", 0.6667, 0.8333, 0.188], ["C", 0.5, 1.0, 0.188], ["C", 0.6667, 0.3333, 0.188], ["C", 0.8333, 0.6667, 0.188], ["C", 0.8333, 0.1667, 0.188], ["Si", 1.0, 0.5, 0.2315], ["Si", 0.1667, 0.8333, 0.2315], ["Si", 0.0, 0.0, 0.2315], ["Si", 0.1667, 0.3333, 0.2315], ["Si", 0.3333, 0.6667, 0.2315], ["Si", 0.3333, 0.1667, 0.2315], ["Si", 0.5, 0.5, 0.2315], ["Si", 0.6667, 0.8333, 0.2315], ["Si", 0.5, 1.0, 0.2315], ["Si", 0.6667, 0.3333, 0.2315], ["Si", 0.8333, 0.6667, 0.2315], ["Si", 0.8333, 0.1667, 0.2315], ["C", 0.1667, 0.6667, 0.246], ["C", 0.3333, 0.0, 0.246], ["C", 0.1667, 0.1667, 0.246], ["C", 0.3333, 0.5, 0.246], ["C", 0.5, 0.8333, 0.246], ["C", 0.5, 0.3333, 0.246], ["C", 0.6667, 0.6667, 0.246], ["C", 0.8333, 0.0, 0.246], ["C", 0.6667, 0.1667, 0.246], ["C", 0.8333, 0.5, 0.246], ["C", 0.0, 0.8333, 0.246], ["C", 0.0, 0.3333, 0.246], ["H", 0.1667, 0.6667, 0.2706], ["H", 0.3333, 0.0, 0.2706], ["H", 0.1667, 0.1667, 0.2706], ["H", 0.3333, 0.5, 0.2706], ["H", 0.5, 0.8333, 0.2706], ["H", 0.5, 0.3333, 0.2706], ["H", 0.6667, 0.6667, 0.2706], ["H", 0.8333, 0.0, 0.2706], ["H", 0.6667, 0.1667, 0.2706], ["H", 0.8333, 0.5, 0.2706], ["H", 0.0, 0.8333, 0.2706], ["H", 0.0, 0.3333, 0.2706], ["Zr", 0.037, 0.8457, 0.9299], ["Zr", 0.6724, 0.6147, 0.8182], ["O", 0.6679, 0.3287, 0.668], ["O", 0.0179, 0.7345, 0.7681], ["Zr", 0.7804, 0.2723, 0.9294], ["O", 0.4905, 0.5133, 0.6672], ["O", 0.9734, 0.8332, 0.7173], ["O", 0.4141, 0.9171, 0.8976], ["Zr", 0.6523, 0.5139, 0.94], ["Zr", 0.8269, 0.3403, 0.7002], ["Zr", 0.0581, 0.3178, 0.8688], ["O", 0.4208, 0.3146, 0.9149], ["Zr", 0.161, 0.4804, 0.7421], ["Al", 0.7185, 0.8393, 0.8838], ["Al", 0.6668, 0.9915, 0.6881], ["N", 0.0333, 0.0144, 0.9596], ["N", 0.7268, 0.5361, 0.7732], ["O", 0.5339, 0.7107, 0.8966], ["Zr", 0.4755, 0.1417, 0.6943], ["O", 0.3848, 0.5472, 0.7192], ["O", 0.7738, 0.3001, 0.7908], ["O", 0.6738, 0.8474, 0.9609], ["N", 0.6988, 0.9945, 0.9038], ["N", 0.2076, 0.0172, 0.9049], ["Al", 0.9609, 0.3295, 0.8001], ["O", 0.0799, 0.9242, 0.8496], ["N", 0.474, 0.493, 0.8474], ["N", 0.8897, 0.8752, 0.9026], ["O", 0.0556, 0.1754, 0.9059], ["N", 0.4998, 0.0048, 0.9578], ["O", 0.8376, 0.6765, 0.9613], ["O", 0.6637, 0.3901, 0.836], ["Zr", 0.54, 0.3652, 0.8746], ["O", 0.9888, 0.513, 0.6682], ["O", 0.1785, 0.3493, 0.9624], ["O", 0.2044, 0.6779, 0.7229], ["N", 0.5219, 0.0121, 0.6689], ["N", 0.6441, 0.2056, 0.7258], ["O", 0.6484, 0.9247, 0.7822], ["Al", 0.8558, 0.7453, 0.7553], ["O", 0.4654, 0.0418, 0.777], ["Zr", 0.0761, 0.8839, 0.8034], ["Al", 0.8242, 0.8198, 0.6911], ["Al", 0.9109, 0.5393, 0.7686], ["N", 0.6976, 0.7306, 0.7318], ["N", 0.8442, 0.174, 0.9604], ["O", 0.7007, 0.7942, 0.8444], ["Zr", 0.3094, 0.3544, 0.8171], ["N", 0.5988, 0.2085, 0.8947], ["O", 0.6946, 0.5315, 0.8953], ["Zr", 0.2166, 0.2195, 0.936], ["Zr", 0.5034, 0.8413, 0.9328], ["O", 0.1655, 0.8313, 0.9631], ["N", 0.8953, 0.5119, 0.7266], ["Al", 0.5931, 0.046, 0.8783], ["O", 0.4382, 0.3153, 0.7278], ["O", 0.2131, 0.2299, 0.8535], ["O", 0.251, 0.3719, 0.7656], ["Al", 0.202, 0.6247, 0.8123], ["Zr", 0.3271, 0.3481, 0.6914], ["Al", 0.7324, 0.2696, 0.8327], ["Zr", 0.5361, 0.5271, 0.752], ["O", 0.3709, 0.9939, 0.8384], ["O", 0.0076, 0.318, 0.7169], ["N", 0.3231, 0.1765, 0.6687], ["O", 0.9543, 0.1689, 0.7924], ["N", 0.8612, 0.8295, 0.7952], ["O", 0.8411, 0.681, 0.6688], ["Zr", 0.4225, 0.1, 0.9262], ["O", 0.8086, 0.0252, 0.7177], ["O", 0.2434, 0.5054, 0.8898], ["N", 0.9882, 0.0013, 0.672], ["N", 0.2916, 0.9917, 0.7202], ["N", 0.6627, 0.8261, 0.6707], ["O", 0.3386, 0.1631, 0.9644], ["Zr", 0.359, 0.8737, 0.7426], ["O", 0.9185, 0.3426, 0.8394], ["O", 0.3425, 0.6696, 0.6674], ["O", 0.5281, 0.8578, 0.72], ["O", 0.4325, 0.3039, 0.7843], ["Al", 0.4854, 0.6927, 0.6911], ["N", 0.6687, 0.348, 0.9584], ["Zr", 0.8205, 0.9926, 0.8154], ["O", 0.1204, 0.7232, 0.8285], ["Al", 0.6838, 0.8904, 0.7445], ["O", 0.1051, 0.7092, 0.9044], ["N", 0.6586, 0.0702, 0.8381], ["O", 0.8313, 0.162, 0.6689], ["Al", 0.1482, 0.0047, 0.6949], ["O", 0.9376, 0.0863, 0.8545], ["Al", 0.0612, 0.0428, 0.8761], ["Zr", 0.4785, 0.9183, 0.813], ["O", 0.1854, 0.4489, 0.8265], ["O", 0.3222, 0.7495, 0.7826], ["Al", 0.4063, 0.6091, 0.8669], ["O", 0.4952, 0.5118, 0.9639], ["N", 0.9596, 0.3791, 0.9025], ["O", 0.3675, 0.7243, 0.8418], ["O", 0.154, 0.8524, 0.6677], ["Al", 0.9856, 0.1527, 0.697], ["Zr", 0.8591, 0.0159, 0.9353], ["Zr", 0.2194, 0.8573, 0.8671], ["O", 0.9952, 0.4955, 0.9619], ["Al", 0.2636, 0.2093, 0.755], ["O", 0.1509, 0.1631, 0.7186], ["Zr", 0.1228, 0.5473, 0.9242], ["Zr", 0.5924, 0.2578, 0.7669], ["N", 0.0581, 0.5011, 0.7804], ["Zr", 0.0354, 0.684, 0.7005], ["O", 0.5142, 0.6009, 0.7917], ["O", 0.1755, 0.071, 0.7823], ["O", 0.3304, 0.6721, 0.9588], ["O", 0.1481, 0.3167, 0.6675]]}, "structure_after_r2scan": {"lattice_angstrom": [[9.228, 5.328, 0.0], [-9.228, 5.328, 0.0], [0.0, 0.0, 43.507]], "sites_fractional": [["Si", 0.9981, 0.5017, 0.6301], ["Si", 0.1638, 0.8361, 0.6296], ["Si", 0.9958, 0.9979, 0.632], ["Si", 0.1617, 0.3287, 0.6294], ["Si", 0.3325, 0.6662, 0.6302], ["Si", 0.3297, 0.1652, 0.6294], ["Si", 0.498, 0.5004, 0.629], ["Si", 0.6634, 0.8278, 0.6306], ["Si", 0.5019, 0.9971, 0.63], ["Si", 0.6658, 0.3316, 0.6299], ["Si", 0.8328, 0.6662, 0.6307], ["Si", 0.8307, 0.1634, 0.6296], ["C", 0.1656, 0.6678, 0.6165], ["C", 0.3338, 0.9996, 0.6159], ["C", 0.1623, 0.1634, 0.6154], ["C", 0.3291, 0.497, 0.6155], ["C", 0.4991, 0.8304, 0.6151], ["C", 0.4991, 0.333, 0.616], ["C", 0.6659, 0.6643, 0.6156], ["C", 0.8304, 0.9974, 0.6161], ["C", 0.667, 0.1665, 0.6152], ["C", 0.8315, 0.4995, 0.6159], ["C", 0.997, 0.8334, 0.6155], ["C", 0.9972, 0.3329, 0.6164], ["Si", 0.1666, 0.6671, 0.5724], ["Si", 0.3334, 0.9997, 0.5723], ["Si", 0.1655, 0.1654, 0.5722], ["Si", 0.3324, 0.4992, 0.5721], ["Si", 0.5001, 0.8329, 0.5721], ["Si", 0.4999, 0.3333, 0.5722], ["Si", 0.6667, 0.6664, 0.5721], ["Si", 0.8327, 0.9992, 0.5725], ["Si", 0.6669, 0.1665, 0.572], ["Si", 0.8329, 0.5001, 0.5723], ["Si", 0.9992, 0.8336, 0.5723], ["Si", 0.9993, 0.3332, 0.5722], ["C", 0.1667, 0.5, 0.5577], ["C", 0.3333, 0.8333, 0.5577], ["C", 0.1667, 1.0, 0.5577], ["C", 0.3333, 0.3333, 0.5577], ["C", 0.5, 0.6667, 0.5577], ["C", 0.5, 0.1667, 0.5577], ["C", 0.6667, 0.5, 0.5577], ["C", 0.8333, 0.8333, 0.5577], ["C", 0.6667, 1.0, 0.5577], ["C", 0.8333, 0.3333, 0.5577], ["C", 0.0, 0.6667, 0.5577], ["C", 0.0, 0.1667, 0.5577], ["Si", 0.1667, 0.5, 0.5141], ["Si", 0.3333, 0.8333, 0.5141], ["Si", 0.1667, 1.0, 0.5141], ["Si", 0.3333, 0.3333, 0.5141], ["Si", 0.5, 0.6667, 0.5141], ["Si", 0.5, 0.1667, 0.5141], ["Si", 0.6667, 0.5, 0.5141], ["Si", 0.8333, 0.8333, 0.5141], ["Si", 0.6667, 1.0, 0.5141], ["Si", 0.8333, 0.3333, 0.5141], ["Si", 0.0, 0.6667, 0.5141], ["Si", 0.0, 0.1667, 0.5141], ["C", 0.1667, 0.6667, 0.4996], ["C", 0.3333, 0.0, 0.4996], ["C", 0.1667, 0.1667, 0.4996], ["C", 0.3333, 0.5, 0.4996], ["C", 0.5, 0.8333, 0.4996], ["C", 0.5, 0.3333, 0.4996], ["C", 0.6667, 0.6667, 0.4996], ["C", 0.8333, 0.0, 0.4996], ["C", 0.6667, 0.1667, 0.4996], ["C", 0.8333, 0.5, 0.4996], ["C", 0.0, 0.8333, 0.4996], ["C", 0.0, 0.3333, 0.4996], ["Si", 0.1667, 0.6667, 0.4563], ["Si", 0.3333, 0.0, 0.4563], ["Si", 0.1667, 0.1667, 0.4563], ["Si", 0.3333, 0.5, 0.4563], ["Si", 0.5, 0.8333, 0.4563], ["Si", 0.5, 0.3333, 0.4563], ["Si", 0.6667, 0.6667, 0.4563], ["Si", 0.8333, 0.0, 0.4563], ["Si", 0.6667, 0.1667, 0.4563], ["Si", 0.8333, 0.5, 0.4563], ["Si", 0.0, 0.8333, 0.4563], ["Si", 0.0, 0.3333, 0.4563], ["C", 1.0, 0.5, 0.4419], ["C", 0.1667, 0.8333, 0.4419], ["C", 0.0, 0.0, 0.4419], ["C", 0.1667, 0.3333, 0.4419], ["C", 0.3333, 0.6667, 0.4419], ["C", 0.3333, 0.1667, 0.4419], ["C", 0.5, 0.5, 0.4419], ["C", 0.6667, 0.8333, 0.4419], ["C", 0.5, 1.0, 0.4419], ["C", 0.6667, 0.3333, 0.4419], ["C", 0.8333, 0.6667, 0.4419], ["C", 0.8333, 0.1667, 0.4419], ["Si", 1.0, 0.5, 0.3984], ["Si", 0.1667, 0.8333, 0.3984], ["Si", 0.0, 0.0, 0.3984], ["Si", 0.1667, 0.3333, 0.3984], ["Si", 0.3333, 0.6667, 0.3984], ["Si", 0.3333, 0.1667, 0.3984], ["Si", 0.5, 0.5, 0.3984], ["Si", 0.6667, 0.8333, 0.3984], ["Si", 0.5, 1.0, 0.3984], ["Si", 0.6667, 0.3333, 0.3984], ["Si", 0.8333, 0.6667, 0.3984], ["Si", 0.8333, 0.1667, 0.3984], ["C", 0.1667, 0.6667, 0.3839], ["C", 0.3333, 0.0, 0.3839], ["C", 0.1667, 0.1667, 0.3839], ["C", 0.3333, 0.5, 0.3839], ["C", 0.5, 0.8333, 0.3839], ["C", 0.5, 0.3333, 0.3839], ["C", 0.6667, 0.6667, 0.3839], ["C", 0.8333, 0.0, 0.3839], ["C", 0.6667, 0.1667, 0.3839], ["C", 0.8333, 0.5, 0.3839], ["C", 0.0, 0.8333, 0.3839], ["C", 0.0, 0.3333, 0.3839], ["H", 0.1667, 0.6667, 0.3593], ["H", 0.3333, 0.0, 0.3593], ["H", 0.1667, 0.1667, 0.3593], ["H", 0.3333, 0.5, 0.3593], ["H", 0.5, 0.8333, 0.3593], ["H", 0.5, 0.3333, 0.3593], ["H", 0.6667, 0.6667, 0.3593], ["H", 0.8333, 0.0, 0.3593], ["H", 0.6667, 0.1667, 0.3593], ["H", 0.8333, 0.5, 0.3593], ["H", 0.0, 0.8333, 0.3593], ["H", 0.0, 0.3333, 0.3593], ["Si", 0.9995, 0.499, 0.9999], ["Si", 0.169, 0.8333, 0.0002], ["Si", 0.0085, 0.0025, 0.9991], ["Si", 0.1674, 0.3368, 0.0005], ["Si", 0.3317, 0.6662, 0.9984], ["Si", 0.3358, 0.1652, 0.0019], ["Si", 0.4972, 0.5006, 0.0015], ["Si", 0.6689, 0.8347, 0.0], ["Si", 0.5015, 0.0022, 0.9976], ["Si", 0.6681, 0.3351, 0.9989], ["Si", 0.8374, 0.6694, 0.0007], ["Si", 0.8353, 0.1673, 0.9992], ["C", 0.1672, 0.6656, 0.0139], ["C", 0.3358, 0.9992, 0.0147], ["C", 0.1701, 0.1703, 0.0145], ["C", 0.3326, 0.5026, 0.0146], ["C", 0.5004, 0.8336, 0.0129], ["C", 0.5015, 0.3345, 0.0146], ["C", 0.6683, 0.6678, 0.0142], ["C", 0.8371, 0.0002, 0.0136], ["C", 0.6674, 0.1676, 0.0134], ["C", 0.8344, 0.5012, 0.0142], ["C", 0.0027, 0.8346, 0.0146], ["C", 0.0005, 0.3338, 0.0145], ["Si", 0.1669, 0.6663, 0.0575], ["Si", 0.3342, 0.9996, 0.0578], ["Si", 0.1668, 0.1672, 0.0579], ["Si", 0.3328, 0.5006, 0.058], ["Si", 0.4997, 0.8334, 0.0571], ["Si", 0.5005, 0.3333, 0.0579], ["Si", 0.6672, 0.6671, 0.0579], ["Si", 0.8341, 0.9999, 0.0574], ["Si", 0.6664, 0.1666, 0.0572], ["Si", 0.8334, 0.4999, 0.0577], ["Si", 0.0002, 0.8335, 0.0579], ["Si", 0.9999, 0.3332, 0.0578], ["C", 0.1667, 0.5, 0.0722], ["C", 0.3333, 0.8333, 0.0722], ["C", 0.1667, 1.0, 0.0722], ["C", 0.3333, 0.3333, 0.0722], ["C", 0.5, 0.6667, 0.0722], ["C", 0.5, 0.1667, 0.0722], ["C", 0.6667, 0.5, 0.0722], ["C", 0.8333, 0.8333, 0.0722], ["C", 0.6667, 1.0, 0.0722], ["C", 0.8333, 0.3333, 0.0722], ["C", 0.0, 0.6667, 0.0722], ["C", 0.0, 0.1667, 0.0722], ["Si", 0.1667, 0.5, 0.1157], ["Si", 0.3333, 0.8333, 0.1157], ["Si", 0.1667, 1.0, 0.1157], ["Si", 0.3333, 0.3333, 0.1157], ["Si", 0.5, 0.6667, 0.1157], ["Si", 0.5, 0.1667, 0.1157], ["Si", 0.6667, 0.5, 0.1157], ["Si", 0.8333, 0.8333, 0.1157], ["Si", 0.6667, 1.0, 0.1157], ["Si", 0.8333, 0.3333, 0.1157], ["Si", 0.0, 0.6667, 0.1157], ["Si", 0.0, 0.1667, 0.1157], ["C", 0.1667, 0.6667, 0.1302], ["C", 0.3333, 0.0, 0.1302], ["C", 0.1667, 0.1667, 0.1302], ["C", 0.3333, 0.5, 0.1302], ["C", 0.5, 0.8333, 0.1302], ["C", 0.5, 0.3333, 0.1302], ["C", 0.6667, 0.6667, 0.1302], ["C", 0.8333, 0.0, 0.1302], ["C", 0.6667, 0.1667, 0.1302], ["C", 0.8333, 0.5, 0.1302], ["C", 0.0, 0.8333, 0.1302], ["C", 0.0, 0.3333, 0.1302], ["Si", 0.1667, 0.6667, 0.1736], ["Si", 0.3333, 0.0, 0.1736], ["Si", 0.1667, 0.1667, 0.1736], ["Si", 0.3333, 0.5, 0.1736], ["Si", 0.5, 0.8333, 0.1736], ["Si", 0.5, 0.3333, 0.1736], ["Si", 0.6667, 0.6667, 0.1736], ["Si", 0.8333, 0.0, 0.1736], ["Si", 0.6667, 0.1667, 0.1736], ["Si", 0.8333, 0.5, 0.1736], ["Si", 0.0, 0.8333, 0.1736], ["Si", 0.0, 0.3333, 0.1736], ["C", 1.0, 0.5, 0.188], ["C", 0.1667, 0.8333, 0.188], ["C", 0.0, 0.0, 0.188], ["C", 0.1667, 0.3333, 0.188], ["C", 0.3333, 0.6667, 0.188], ["C", 0.3333, 0.1667, 0.188], ["C", 0.5, 0.5, 0.188], ["C", 0.6667, 0.8333, 0.188], ["C", 0.5, 1.0, 0.188], ["C", 0.6667, 0.3333, 0.188], ["C", 0.8333, 0.6667, 0.188], ["C", 0.8333, 0.1667, 0.188], ["Si", 1.0, 0.5, 0.2315], ["Si", 0.1667, 0.8333, 0.2315], ["Si", 0.0, 0.0, 0.2315], ["Si", 0.1667, 0.3333, 0.2315], ["Si", 0.3333, 0.6667, 0.2315], ["Si", 0.3333, 0.1667, 0.2315], ["Si", 0.5, 0.5, 0.2315], ["Si", 0.6667, 0.8333, 0.2315], ["Si", 0.5, 1.0, 0.2315], ["Si", 0.6667, 0.3333, 0.2315], ["Si", 0.8333, 0.6667, 0.2315], ["Si", 0.8333, 0.1667, 0.2315], ["C", 0.1667, 0.6667, 0.246], ["C", 0.3333, 0.0, 0.246], ["C", 0.1667, 0.1667, 0.246], ["C", 0.3333, 0.5, 0.246], ["C", 0.5, 0.8333, 0.246], ["C", 0.5, 0.3333, 0.246], ["C", 0.6667, 0.6667, 0.246], ["C", 0.8333, 0.0, 0.246], ["C", 0.6667, 0.1667, 0.246], ["C", 0.8333, 0.5, 0.246], ["C", 0.0, 0.8333, 0.246], ["C", 0.0, 0.3333, 0.246], ["H", 0.1667, 0.6667, 0.2706], ["H", 0.3333, 0.0, 0.2706], ["H", 0.1667, 0.1667, 0.2706], ["H", 0.3333, 0.5, 0.2706], ["H", 0.5, 0.8333, 0.2706], ["H", 0.5, 0.3333, 0.2706], ["H", 0.6667, 0.6667, 0.2706], ["H", 0.8333, 0.0, 0.2706], ["H", 0.6667, 0.1667, 0.2706], ["H", 0.8333, 0.5, 0.2706], ["H", 0.0, 0.8333, 0.2706], ["H", 0.0, 0.3333, 0.2706], ["Zr", 0.0307, 0.8329, 0.9303], ["Zr", 0.6724, 0.5978, 0.8182], ["O", 0.6657, 0.3223, 0.668], ["O", 0.023, 0.7249, 0.7677], ["Zr", 0.7688, 0.2595, 0.9298], ["O", 0.4864, 0.5069, 0.6675], ["O", 0.9772, 0.8276, 0.7172], ["O", 0.4056, 0.9035, 0.8971], ["Zr", 0.6533, 0.5124, 0.9402], ["Zr", 0.8248, 0.3332, 0.6998], ["Zr", 0.0484, 0.2987, 0.8679], ["O", 0.4104, 0.2979, 0.9141], ["Zr", 0.1576, 0.4649, 0.7435], ["Al", 0.7107, 0.8247, 0.8842], ["Al", 0.665, 0.981, 0.6884], ["N", 0.0305, 0.0091, 0.9594], ["N", 0.7267, 0.5198, 0.7736], ["O", 0.5263, 0.6966, 0.8975], ["Zr", 0.4741, 0.1293, 0.694], ["O", 0.389, 0.5378, 0.7195], ["O", 0.7539, 0.2681, 0.7913], ["O", 0.6698, 0.8398, 0.9612], ["N", 0.6913, 0.9797, 0.9042], ["N", 0.1983, 0.0007, 0.9042], ["Al", 0.9377, 0.3007, 0.7985], ["O", 0.0644, 0.8963, 0.8506], ["N", 0.4685, 0.479, 0.848], ["N", 0.8796, 0.8584, 0.9038], ["O", 0.0504, 0.1601, 0.9054], ["N", 0.498, 0.9994, 0.9575], ["O", 0.8363, 0.6715, 0.962], ["O", 0.6618, 0.3806, 0.8366], ["Zr", 0.5373, 0.3564, 0.8752], ["O", 0.9896, 0.5065, 0.6681], ["O", 0.1742, 0.3445, 0.9622], ["O", 0.2009, 0.6603, 0.7234], ["N", 0.5235, 0.004, 0.6688], ["N", 0.6429, 0.1962, 0.7254], ["O", 0.645, 0.9022, 0.7829], ["Al", 0.8673, 0.7463, 0.7554], ["O", 0.4639, 0.0187, 0.7762], ["Zr", 0.0892, 0.8688, 0.8047], ["Al", 0.8254, 0.8127, 0.6912], ["Al", 0.9108, 0.531, 0.7673], ["N", 0.7057, 0.7248, 0.7322], ["N", 0.8374, 0.1644, 0.9602], ["O", 0.6924, 0.7776, 0.8449], ["Zr", 0.3045, 0.3394, 0.8175], ["N", 0.5892, 0.1941, 0.8951], ["O", 0.6925, 0.5204, 0.8959], ["Zr", 0.2108, 0.2131, 0.936], ["Zr", 0.4994, 0.8305, 0.9335], ["O", 0.1666, 0.8304, 0.9631], ["N", 0.893, 0.5068, 0.7254], ["Al", 0.5856, 0.0311, 0.8794], ["O", 0.4363, 0.3032, 0.7291], ["O", 0.2025, 0.2085, 0.8524], ["O", 0.2418, 0.3541, 0.7669], ["Al", 0.1886, 0.6009, 0.8128], ["Zr", 0.3256, 0.3375, 0.6925], ["Al", 0.7207, 0.252, 0.8331], ["Zr", 0.5489, 0.5209, 0.7513], ["O", 0.3283, 0.952, 0.8316], ["O", 0.0054, 0.3074, 0.7173], ["N", 0.3243, 0.1691, 0.6691], ["O", 0.9442, 0.1466, 0.7919], ["N", 0.8646, 0.8118, 0.7965], ["O", 0.8395, 0.6746, 0.6687], ["Zr", 0.4088, 0.0844, 0.9256], ["O", 0.8075, 0.0152, 0.7177], ["O", 0.2366, 0.4843, 0.8908], ["N", 0.988, 0.9948, 0.6721], ["N", 0.2892, 0.9743, 0.7194], ["N", 0.6619, 0.8174, 0.6708], ["O", 0.3353, 0.158, 0.9641], ["Zr", 0.3546, 0.8564, 0.7425], ["O", 0.9072, 0.3178, 0.8386], ["O", 0.3412, 0.6649, 0.6673], ["O", 0.5276, 0.8478, 0.7203], ["O", 0.423, 0.2801, 0.7857], ["Al", 0.4828, 0.677, 0.6897], ["N", 0.6705, 0.3476, 0.9587], ["Zr", 0.8189, 0.9671, 0.8149], ["O", 0.0997, 0.6872, 0.8304], ["Al", 0.6824, 0.88, 0.7445], ["O", 0.0974, 0.6911, 0.9052], ["N", 0.6361, 0.0528, 0.8391], ["O", 0.8317, 0.1554, 0.6691], ["Al", 0.1463, 0.9941, 0.6949], ["O", 0.9281, 0.0667, 0.8549], ["Al", 0.0548, 0.0245, 0.876], ["Zr", 0.4704, 0.8956, 0.8131], ["O", 0.183, 0.4354, 0.8279], ["O", 0.3103, 0.7245, 0.7831], ["Al", 0.3984, 0.5922, 0.8678], ["O", 0.4935, 0.505, 0.9639], ["N", 0.9513, 0.3604, 0.9027], ["O", 0.3584, 0.7087, 0.8434], ["O", 0.1517, 0.845, 0.6673], ["Al", 0.9838, 0.1442, 0.6968], ["Zr", 0.857, 0.0087, 0.9349], ["Zr", 0.2071, 0.8308, 0.8673], ["O", 0.9955, 0.4921, 0.9622], ["Al", 0.2588, 0.1965, 0.7561], ["O", 0.1508, 0.1538, 0.7188], ["Zr", 0.1165, 0.5272, 0.9243], ["Zr", 0.5801, 0.2354, 0.767], ["N", 0.0441, 0.4771, 0.7807], ["Zr", 0.0404, 0.6768, 0.7004], ["O", 0.515, 0.5816, 0.7912], ["O", 0.1681, 0.0485, 0.7811], ["O", 0.3293, 0.6659, 0.9596], ["O", 0.1508, 0.3113, 0.6678]]}, "definitions": "The barrier for holes is the channel's valence edge less the insulator's, and that for electrons is the insulator's conduction edge less the channel's. By our own rule, the glass's valence edge passes over one filled level for every 20 anions, which in oxides usually puts it 0.2 to 0.7 eV under the highest, and with nitrogen can put it further. Its conduction edge passes over up to as many empty levels that are spread over fewer than ten atoms.", "run_times": ["r²SCAN and HSE06 on the channel's crystal (8 atoms): 8 s on 16 vCPUs (Intel Xeon).", "melt, quench and vibrations of the glass with PET-MAD, 6 runs (110 atoms): 2,442 to 2,514 s each on 4 vCPUs (AMD EPYC).", "r²SCAN relaxation of the glass in the DFT code, 6 runs (110 atoms): 165 to 437 s each on 16 vCPUs (AMD EPYC).", "levels of the glass in the DFT code, once with HSE06 and twice with dielectric-dependent PBE0, 6 runs (110 atoms): 210 to 384 s each on 16 vCPUs (AMD EPYC, Intel Xeon).", "melt and quench of the insulator on the channel with PET-MAD, 10 runs (281 atoms): 1,113 to 1,869 s each on 16 vCPUs (AMD EPYC).", "r²SCAN relaxation of the stack in the DFT code, 10 runs (377 atoms): 162 to 458 s each on 16 vCPUs (Intel Xeon)."]}